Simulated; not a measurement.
{"formula": "YScO2Se", "space_group": "P2_1/m", "property": "relaxed structure and formation energy", "method": {"name": "r²SCAN", "program": "dft", "known_error": "On oxides and halides in our tests, it missed measured formation enthalpies by 0.07 eV per atom and volumes by 1% on average. Its competing phases and elements may have used any of our builds. Put on one zero, their energies agreed within 0.13 meV per atom in nine of ten, but about one magnetic run in fifty ended in another state."}, "notes": ["A learned potential took the relaxation's first steps, and DFT finished it. No distortion of lower symmetry was looked for, except any that an order of spins or orbitals brings, so the crystal may be unstable against one.", "The hull is built from a list of measured and predicted phases of these elements, in the same method. Most of those were relaxed by a learned potential and then loosely by DFT, which in a few left the potential's cell as it was.", "In our tests the cohesive energies of 22 transition metals missed by 0.4 eV per atom on average, and a compound carries its elements' errors in proportion.", "A label such as O1 counts that element's sites, in the structure's order.", "Our list of phases has no other structure of this formula, so none was compared.", "The gap in r²SCAN is typically 20 to 30% too narrow, by our tests."], "values": {"formation_energy_eV_per_atom": -3.329, "energy_above_hull_meV_per_atom": 5, "cohesive_energy_eV_per_atom": 6.6, "band_gap_eV": 2.7, "gap_is_direct": false, "least_direct_gap_eV": 3.34, "density_g_per_cm3": 4.73, "volume_Å3_per_atom": 17.2, "magnetic_order": "none", "dimensions_of_bonding": 3, "is_polar": false, "nearest_neighbours_Å": {"Sc–O": 2.04, "Y–O": 2.23, "Sc–Se": 2.73}, "neighbours": {"Y": "4 O (2 at 2.23, 1 at 2.26 and 1 at 2.33 Å) and 3 Se (1 at 2.93 and 2 at 3.06 Å) [1 more Se at 3.91 Å]", "Sc": "4 O (1 at 2.04, 1 at 2.05 and 2 at 2.11 Å), 3 Se (1 at 2.73 and 2 at 3.38 Å) and 2 Sc at 3.24 Å", "O1": "3 Sc (1 at 2.05 and 2 at 2.11 Å) and 1 Y at 2.33 Å", "O2": "1 Sc at 2.04 Å and 3 Y (2 at 2.23 and 1 at 2.26 Å)", "Se": "3 Sc (1 at 2.73 and 2 at 3.38 Å) and 3 Y (1 at 2.93 and 2 at 3.06 Å)"}, "shortest_distances_of_other_pairs_Å": {"Y–Sc": 3.4, "Y–Y": 3.49}, "lowest_mixture_of_other_formulas": [{"formula": "Sc2O3", "space_group": "Ia-3", "share_of_atoms": 0.5, "formation_energy_eV_per_atom": -3.857, "structure_is_from": "the Materials Project"}, {"formula": "Y2Se3", "space_group": "Fddd", "share_of_atoms": 0.25, "formation_energy_eV_per_atom": -2.198, "structure_is_from": "the Materials Project"}, {"formula": "Y2O2Se", "space_group": "P-3m1", "share_of_atoms": 0.25, "formation_energy_eV_per_atom": -3.421, "structure_is_from": "the Materials Project"}], "energy_above_that_mixture_meV_per_atom": 5}, "structure": {"cell": {"a": 6.378, "b": 3.935, "c": 7.322, "beta": 110.66}, "sites": [["Y", "2e", 0.1879, 0.25, 0.4343], ["Sc", "2e", 0.1562, 0.25, 0.9269], ["O", "2e", 0.9691, 0.25, 0.1038], ["O", "2e", 0.9861, 0.25, 0.6333], ["Se", "2e", 0.5328, 0.25, 0.2551]], "relaxed_in": "r²SCAN", "before_relaxation": {"source": "a calculated one from the Alexandria database", "space_group": "P2_1/m", "cell": {"a": 6.442, "b": 3.972, "c": 7.38, "beta": 111.09}, "sites": [["Y", "2e", 0.1889, 0.25, 0.4359], ["Sc", "2e", 0.1549, 0.25, 0.9284], ["O", "2e", 0.9677, 0.25, 0.103], ["O", "2e", 0.9865, 0.25, 0.6336], ["Se", "2e", 0.5309, 0.25, 0.2562]]}}, "notes_on_the_results": {"notes": ["Through its 4 O and 3 Se, Y shares a face with 1 Sc, edges with 6 Y and 3 Sc, and corners with 6 Sc. Through its 4 O and 3 Se, Sc shares a face with 1 Y, edges with 3 Y and 6 Sc, and corners with 6 Y.", "The formation energy is relative to hcp Y (ferromagnetic in r²SCAN, unlike the real metal; the moments lower that metal by about 40 meV per Y atom), hcp Sc (ferromagnetic in r²SCAN, unlike the real metal; the moments lower that metal by about 40 meV per Sc atom), O₂ molecules and trigonal Se.", "No moments survive from a start with parallel spins.", "The band gap is indirect, from Γ to a point near k = (0.5, 0.45, −0.5). The least direct gap lies at the zone-boundary point k = (0.5, 0, 0). Here k is in the reciprocal axes of the conventional cell."]}, "run_times": {"relaxation_and_ground_state": ["The learned potential PET-MAD, first guess at the structure, which DFT may not use (10 atoms): 12 s on 4 vCPUs (Intel Xeon).", "r²SCAN single point, 2 runs (10 atoms): 12 s (54 k-points, spin-polarised) and 13 s (210 k-points) on 4 vCPUs (AMD EPYC).", "r²SCAN relaxation (10 atoms, 54 k-points, 6 steps): 13 s on 4 vCPUs (AMD EPYC).", "r²SCAN single point with band energies (10 atoms, 54 k-points, bands at 135 k-points): 6 s on 16 vCPUs (AMD EPYC).", "r²SCAN single point with band energies, 2 runs (10 atoms, 54 k-points): 9 s (bands at 38 k-points) and 12 s (bands at 34 k-points) on 4 vCPUs (AMD EPYC).", "Together these used 6.3 vCPU-minutes."]}}